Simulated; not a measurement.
{"formula": "GaTiSe3", "space_group": "Pnma", "property": "altermagnetism and spin splitting", "method": {"name": "r²SCAN+rVV10", "program": "dft", "known_error": "Its classing of a given order agreed with a second analysis for all 137 antiferromagnets in our tests, and r²SCAN overstated the largest splitting by 40% in the one metal that we set against photoemission (Yang et al., arXiv:2405.12575)."}, "notes": ["In the calculated order, spins are parallel out to 6.31 Å, and opposed in all of the Ti–Ti pairs at 6.45 Å and in 4/5 at 7.45 Å. The real crystal's pattern can be another.", "The remaining notes are on the crystal's structure and ground state.", "r²SCAN+rVV10 can choose the wrong magnetic order, or give one to a crystal that really has none."], "caution": "The crystal's structure or ground state is in some doubt; see the notes after the results.", "structure": {"cell": {"a": 10.404, "b": 3.723, "c": 12.531}, "sites": [["Ga", "4c", 0.2081, 0.25, 0.2106], ["Ti", "4c", 0.4213, 0.25, 0.9025], ["Se", "4c", 0.2551, 0.25, 0.3961], ["Se", "4c", 0.4055, 0.25, 0.1043], ["Se", "4c", 0.4303, 0.25, 0.6798]], "relaxed_in": "r²SCAN+rVV10", "starting_structure": "a calculated one from the Open Quantum Materials Database"}, "values": {"is_altermagnet": true, "largest_spin_moment_within_a_sphere_μB": 0.71, "wave_type": "d", "mean_splitting_in_the_top_1_eV_of_filled_states_eV": 0.012, "mean_splitting_in_the_bottom_1_eV_of_empty_states_eV": 0.011, "largest_splitting_in_those_filled_states_eV": 0.058, "is_clearly_below_other_sorts_of_order": true, "best_other_order_less_best_altermagnet_meV_per_magnetic_atom": 7.3}, "ground_state": {"method": "r²SCAN+rVV10", "program": "dft", "energy_above_hull_meV_per_atom": 58, "magnetic_order": "antiferromagnetic"}, "notes_on_the_results": {"notes": ["It is an altermagnet, of d-wave type. No translation or inversion takes one spin's atoms to the other's, but a twofold screw rotation does. So the two spins' bands are split, with a sign that changes across two surfaces through Γ. Of the orders that were searched, the best that isn't an altermagnet lies 7.3 meV per Ti higher. That compares the best order of each sort on the structure and k-points of the search's rougher runs, and so leaves out what each gains by relaxing. The two oppose about the same shares of the near pairs of spins, so a list of orders by those shares may show them as one. An order that alternates from cell to cell is no altermagnet. For each of the 7 distinct ways to double the cell, the one that is most like this order was also run, with no atom moved from this order's own relaxed structure. The lowest of those, which alternates across the (001) planes, lies 7.7 meV per Ti higher. The energy that is given for the best other order counts the lowest of the doubled cells too.", "The splittings leave out spin–orbit coupling, and are between each band and the same band of the other spin at its k-point. A mean splitting is over a mesh of 251 k-points that is skewed to keep off the planes where symmetry allows no splitting. The largest splitting found in the top 1 eV of the filled states is 0.058 eV, between −0.37 and −0.31 eV from the valence top, at a point near k = (0.22, 0.27, 0.24). Bands are paired in order of energy, which understates a splitting where they cross. Here k is in the reciprocal axes of the conventional cell.", "The remaining notes are on the crystal's structure and ground state.", "Calculated moments can open a gap as narrow as this crystal's in one that is really a metal, as r²SCAN's do in TaSe₂, though a real gap may also be wider."]}, "run_times": {"this_property": ["r²SCAN+rVV10 single point with band energies (20 atoms, 84 k-points, bands at 125 k-points, spin-polarised): 54 s on 16 vCPUs (AMD EPYC).", "r²SCAN+rVV10 single point, 8 runs (spin-polarised): from 19 s to 49 s (both of those: 40 atoms, 24 k-points) on 16 vCPUs, summing to 3.9 min.", "Together these used 77 vCPU-minutes."]}}